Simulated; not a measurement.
{"property": "how strain changes a hop's barrier", "host": "orthorhombic Si2N2O", "formula": "Si2N2O", "defect": "an interstitial Pd", "symbol": "Pd_i", "method": "Plane-wave PAW DFT, in a supercell of 160 sites with one k-point away from Γ, Gaussian smearing of 0.01 eV and no symmetry, at 0 K and without vibrations, dispersion or spin–orbit coupling. The starts are the lowest form and the highest saddle of the lowest path for long-range travel that a search with elastic bands had found in r²SCAN, without strain and with an older build. r²SCAN relaxed the atoms to 0.005 eV/Å without strain, and to 0.01 at each strain of the series. The saddle, to twice those forces, came from a minimum-mode search that tested its curvature and order once but not its ends, and was mostly followed by relaxations across that mode and our own Newton steps along it. HSE06, PBEsol and DD-r²SCAN each moved the atoms again, without strain. Each method has its own lattice and elastic constants, and its cutoff's middle is 570 eV in r²SCAN, 510 eV in HSE06, 510 eV in PBEsol and 570 eV in DD-r²SCAN. DD-r²SCAN is a dielectric-dependent global hybrid on r²SCAN, whose 31.1% of exact exchange is the inverse of r²SCAN's optical permittivity. Each relaxed cell was searched for lower electronic states. A strained one starts from the unstrained structure and magnetic order, so another form may come lower under strain. Dipoles come from the stress less the perfect supercell's, averaged over the defect's own symmetry.", "known_error": "This kind missed its check against measurements. The main methods missed five measured migration volumes, all small, by 93% of their mean size on average. Only one was in a host with a gap, germanium, where r²SCAN has the right sign but over twice the size. No saddle's anisotropy was checked. A migration volume can depend on the supercell's size, mostly in oxides and Ge. In r²SCAN a larger supercell changed 13 of 77 migration volumes by over 10% and 0.5 Å³, with a median of 19% among those. Ten of them were among the 32 in oxides, and two among the five in Ge.", "definitions": "Strain and stress are positive in tension. The conventional cell's a lies along x and its b in the plane of x and y, and tensors are listed as xx, yy, zz, yz, xz and xy. The elastic dipole is minus the formation energy's slope in the strain, with the atoms' chemical potentials fixed. The relaxation volume is that energy's slope in the pressure, where 1 Å³ is 6.24 meV/GPa. It's the crystal's change of volume at a fixed number of sites. An atom's listed neighbours are only its nearest, and may leave out bonds that are over about a tenth longer. The barrier is the saddle's energy over the lowest form's, which needn't lie beside it, and leaves out the defect's formation. The migration dipole is the saddle's less the mean over the lowest form's orientations, and a positive migration volume means that pressure raises the barrier. Under biaxial strain the crystal is a film on the named plane with a free face, and under uniaxial stress a bar along the named direction with free sides, both by linear elasticity.", "notes": ["This charge needn't be the stable one at a given Fermi level.", "Without strain, one such path runs only along one line, or any equivalent one, and the search found none as low that spreads further.", "PBEsol has no value for the lowest form, since an atom moved 0.43 Å from r²SCAN's structure."], "host_crystal": {"space_group": "Cmc2_1", "a_b_c_Å": {"r²SCAN": [8.885, 5.501, 4.856], "HSE06": [8.887, 5.506, 4.857], "PBEsol": [8.92, 5.517, 4.864], "DD-r²SCAN": [8.832, 5.474, 4.829]}, "volume_per_atom_Å3": {"r²SCAN": 11.87, "HSE06": 11.88, "PBEsol": 11.97, "DD-r²SCAN": 11.67}, "bulk_modulus_GPa": {"r²SCAN": 134, "HSE06": 143, "PBEsol": 123, "DD-r²SCAN": 147}, "elastic_constants_in_r²SCAN_GPa": {"C11": 322, "C12": 78, "C13": 51, "C22": 245, "C23": 31, "C33": 338, "C44": 144, "C55": 64, "C66": 79}, "band_gap_eV": {"r²SCAN": 5.63, "HSE06": 6.59, "PBEsol": 4.95, "DD-r²SCAN": 8.2}, "gap_under_pressure_meV_per_GPa": {"r²SCAN": 66.4, "HSE06": 57.8, "PBEsol": 64.8, "DD-r²SCAN": 63.2}}, "lowest_form": {"charge": 0, "net_spin_μB": 0, "structure_in_r²SCAN": {"point_group_within_0.1_Å": "m", "in_words": "One Pd lies between the sites, with 2 O at 2.45 to 2.49 Å, 2 N at 2.45 Å, 2 Si at 2.86 Å and 1 O at 2.90 Å.", "nearest_atoms_Å": ["Pd 0.00 0.00 0.00", "N -1.94 -1.29 -0.76", "N 1.95 -1.29 -0.76", "O 0.00 2.43 -0.27", "O 0.00 -0.76 2.37", "Si -2.86 -0.03 0.02", "Si 2.86 -0.03 0.03", "O 0.00 -0.86 -2.77"]}, "Bader_charges_and_volumes_in_r²SCAN": "Pd +0.02 e and 19.7 Å³; the perfect host's N -2.41 e and 17.5 Å³; the perfect host's O -1.70 e and 17.9 Å³; the perfect host's Si +3.26 e and 3.0 Å³", "elastic_dipole_eV": {"r²SCAN": [2.1, 2.3, 4.6, 0.1, 0.0, 0.0], "HSE06": [1.9, 2.1, 4.3, 0.2, 0.0, 0.0], "DD-r²SCAN": [2.9, 3.3, 4.7, 0.0, 0.0, 0.0]}, "relaxation_volume_Å3": {"r²SCAN": 3.6, "HSE06": 3.1, "DD-r²SCAN": 4.0}}, "saddle": {"charge": 0, "net_spin_μB": 0, "structure_in_r²SCAN": {"point_group_within_0.1_Å": "m", "in_words": "One Pd lies between the sites, with 2 O at 2.28 to 2.33 Å, 2 Si at 2.61 Å and 2 N at 2.64 Å. The host's other largest moves are O by 0.32 Å.", "nearest_atoms_Å": ["Pd 0.00 0.00 0.00", "O 0.00 -2.11 0.87", "O 0.00 1.44 -1.83", "Si -1.58 1.57 -1.36", "Si 1.57 1.57 -1.36", "N 1.96 1.74 0.32", "N -1.97 1.74 0.32"]}, "Bader_charges_and_volumes_in_r²SCAN": "Pd +0.00 e and 20.7 Å³", "elastic_dipole_eV": {"r²SCAN": [5.9, 8.8, 5.0, -0.8, 0.0, 0.0], "HSE06": [5.5, 8.5, 5.0, -0.8, 0.0, 0.0], "PBEsol": [3.8, 6.0, 3.7, -0.2, 0.0, 0.0], "DD-r²SCAN": [6.3, 9.7, 5.5, -1.2, 0.0, 0.0]}, "relaxation_volume_Å3": {"r²SCAN": 8.2, "HSE06": 7.3, "PBEsol": 6.1, "DD-r²SCAN": 8.2}}, "hop": {"largest_moves_between_its_ends": "Pd by (0.0, -1.6, -2.4) Å", "barrier_eV": {"r²SCAN": 0.44, "HSE06": 0.42, "DD-r²SCAN": 0.46}, "migration_dipole_eV": {"r²SCAN": [3.8, 6.4, 0.3, -0.8, 0.0, 0.0], "HSE06": [3.6, 6.4, 0.6, -0.8, 0.0, 0.0], "DD-r²SCAN": [3.5, 6.5, 0.8, -1.2, 0.0, 0.0]}, "migration_volume_Å3": {"r²SCAN": 4.6, "HSE06": 4.2, "DD-r²SCAN": 4.2}, "slopes_of_the_barrier": {"meV_per_%_of_biaxial_strain": {"(0 0 1)": {"r²SCAN": -102, "HSE06": -98, "DD-r²SCAN": -97}}, "meV_per_%_of_strain_under_uniaxial_stress": {"[1 0 0]": {"r²SCAN": -18, "HSE06": -14, "DD-r²SCAN": -13}}}, "classical_rates_with_an_assumed_prefactor_of_1e13_per_s": {"at_400_°C": {"log10_of_hops_per_s": {"r²SCAN": 9.7, "HSE06": 9.8, "DD-r²SCAN": 9.6}, "factor_at_1_GPa_of_pressure": {"r²SCAN": 0.61, "HSE06": 0.64, "DD-r²SCAN": 0.64}, "range_of_the_methods_in_decades": 0.3}}}, "agreement_of_the_methods": "Each of the defect's volumes and slopes has 3 to 4 methods. Of the 5 that aren't close to zero, they agree on every sign, and their range is a median 22% of the largest size.", "series_in_r²SCAN": {"hydrostatic_pressure": {"volume_change_%": [-1.5, 0.0, 1.5], "pressure_GPa": [1.95, 0.0, -2.08], "lowest_form": {"change_in_formation_energy_meV": [49, 0, -42], "mean_distance_from_Pd_to_its_2_nearest_O_Å": [2.439, 2.467, 2.499]}, "saddle": {"change_in_formation_energy_meV": [108, 0, -96], "mean_distance_from_Pd_to_its_2_nearest_O_Å": [2.277, 2.302, 2.329]}, "barrier_eV": [0.501, 0.442, 0.387]}, "biaxial_strain_on_(0 0 1)": {"strain_%": [-2.0, -1.0, 0.0, 1.0, 2.0], "stress_GPa": [-6.44, -3.37, 0.0, 3.68, 7.53], "volume_change_per_unit_strain": 1.76, "lowest_form": {"change_in_formation_energy_meV": [76, 34, 0, -32, -64], "mean_distance_from_Pd_to_its_2_nearest_O_Å": [2.404, 2.436, 2.467, 2.496, 2.523]}, "saddle": {"change_in_formation_energy_meV": [319, 147, 0, -123, -227], "mean_distance_from_Pd_to_its_2_nearest_O_Å": [2.258, 2.28, 2.302, 2.328, 2.349]}, "barrier_eV": [0.685, 0.554, 0.442, 0.351, 0.279]}, "uniaxial_stress_along_[1 0 0]": {"strain_%": [-1.0, 0.0, 1.0], "stress_GPa": [-2.91, 0.0, 2.94], "volume_change_per_unit_strain": 0.57, "lowest_form": {"change_in_formation_energy_meV": [6, 0, -10], "mean_distance_from_Pd_to_its_2_nearest_O_Å": [2.462, 2.467, 2.472]}, "saddle": {"change_in_formation_energy_meV": [26, 0, -27], "mean_distance_from_Pd_to_its_2_nearest_O_Å": [2.302, 2.302, 2.301]}, "barrier_eV": [0.461, 0.442, 0.424]}}, "run_times": ["r²SCAN relaxation and search for lower states of the perfect supercell, in the DFT code (160 atoms): 101 s on 8 vCPUs (AMD EPYC).", "r²SCAN relaxation and search for lower states, in the DFT code (161 atoms): 228 s on 8 vCPUs (AMD EPYC 9755).", "r²SCAN relaxations and searches for lower states under strain of the perfect supercell, in the DFT code, 3 runs (160 atoms): 156 to 574 s each on 8 vCPUs (AMD EPYC).", "r²SCAN relaxations and searches for lower states under strain, in the DFT code (161 atoms): 1,552 s on 8 vCPUs (AMD EPYC 9755).", "r²SCAN saddle search and search for lower states, in the DFT code (161 atoms): 1,178 s on 8 vCPUs (AMD EPYC 9755).", "r²SCAN saddle searches and searches for lower states under strain, in the DFT code (161 atoms): 1,552 s on 8 vCPUs (AMD EPYC 9755).", "HSE06 relaxation and search for lower states of the perfect supercell, in the DFT code (160 atoms): 24 s on one H200.", "HSE06 relaxation and search for lower states, in the DFT code (161 atoms): 31 s on one H100.", "HSE06 saddle search and search for lower states, in the DFT code (161 atoms): 35 s on one H100.", "PBEsol relaxation and search for lower states of the perfect supercell, in the DFT code (160 atoms): 53 s on 8 vCPUs (AMD EPYC).", "PBEsol relaxation and search for lower states, in the DFT code (161 atoms): 149 s on 8 vCPUs (AMD EPYC 9755).", "PBEsol saddle search and search for lower states, in the DFT code (161 atoms): 148 s on 8 vCPUs (AMD EPYC 9755).", "DD-r²SCAN relaxation and search for lower states of the perfect supercell, in the DFT code (160 atoms): 47 s on one H200.", "DD-r²SCAN relaxation and search for lower states, in the DFT code (161 atoms): 42 s on one H100.", "DD-r²SCAN saddle search and search for lower states, in the DFT code (161 atoms): 69 s on one H100."]}